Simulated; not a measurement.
{"formula": "RbCmSe2", "space_group": "R-3m", "property": "band gap", "method": {"name": "HSE06, without phonons or spin–orbit coupling, but for the values that name the coupling", "program": "dft", "known_error": "We have no test on such magnets, and in our tests on four magnetic dioxides of actinides HSE06 missed the measured gap by 0.3 eV on average."}, "notes": ["Whether the gap is direct is judged in the zone of the magnetic cell, which is twice as large as the crystal's primitive cell and folds its bands.", "That is with the moments along c, and is only an estimate, since a magnet's band edges may be other states in the two methods.", "The remaining notes are on the crystal's structure and ground state.", "Nearly all the compounds of Cm from which the hull is built are copies of like elements' compounds, so a missing competing phase is likelier than usual.", "r²SCAN+rVV10 can choose the wrong magnetic order, or give one to a crystal that really has none."], "values": {"band_gap_eV": 2.71, "gap_type": "indirect", "least_direct_gap_eV": 2.81, "band_gap_with_spin_orbit_eV": 2.57}, "structure": {"cell": {"a": 4.285, "c": 23.696}, "sites": [["Rb", "3a", 0, 0, 0], ["Cm", "3b", 0, 0, 0.5], ["Se", "6c", 0, 0, 0.2337]], "relaxed_in": "r²SCAN+rVV10", "starting_structure": "a guess, made by putting other elements into another crystal's structure, with its cell estimated from like compounds, by learned potentials and a fit to DFT's volumes"}, "ground_state": {"method": "r²SCAN+rVV10", "program": "dft", "energy_above_hull_meV_per_atom": 0, "band_gap_eV": 2.24, "band_gap_with_spin_orbit_eV": 2.1, "magnetic_order": "antiferromagnetic"}, "notes_on_the_results": {"notes": ["The gap with spin–orbit coupling is HSE06's, less the 0.14 eV that the coupling takes from the gap in r²SCAN+rVV10 on this structure."]}, "run_times": {"this_property": ["HSE06 single point with band energies (8 atoms, 30 k-points, bands at 7 k-points, spin-polarised): 1.9 min on 16 vCPUs (AMD EPYC).", "PBEsol+U single point (8 atoms, 12 k-points, spin-polarised): 7 s on 4 vCPUs (Intel Xeon).", "HSE06 single point (8 atoms, 30 k-points, spin-polarised): 2.4 min on 16 vCPUs (Intel Xeon).", "Together these used 70 vCPU-minutes."]}}